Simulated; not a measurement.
{"formula": "BaRhO3", "space_group": "P6_3/mmc", "property": "magnetic ground state among collinear orders", "method": {"name": "r²SCAN", "program": "dft", "known_error": "On oxides and halides that come out as metals without a U in our tests, it told rightly whether a magnet has a net moment or is an antiferromagnet in 25 of 44, and gave moments to 32 of 38 that have no magnetic order. Its competing phases and elements may have used any of our builds. Put on one zero, their energies agreed within 0.13 meV per atom in nine of ten, but about one magnetic run in fifty ended in another state."}, "notes": ["The moments are spins alone, and a site's is that within a sphere whose radius is about 0.4 of its atom's shortest bond.", "A crystal with this formula and space group has been made, but this one began from another, predicted structure, and needn't have the same arrangement of atoms.", "Without a U, r²SCAN can turn an insulating oxide or halide with moments into a metal.", "r²SCAN can give a metal moments that are too large, or that the real one lacks, and can choose the wrong order."], "caution": "Some of these results are doubtful; see the notes after them.", "structure": {"cell": {"a": 5.757, "c": 4.983}, "sites": [["Ba", "2c", "1/3", "2/3", 0.25], ["Rh", "2a", 0, 0, 0], ["O", "6h", 0.8426, 0.6852, 0.25]], "relaxed_in": "r²SCAN", "starting_structure": "a calculated one from the Alexandria database"}, "values": {"magnetic_order": "ferromagnetic", "kind_of_order_is_decided_in_this_method": false, "net_moment_μB_per_formula_unit": 0.5, "magnetisation_T": 0.081, "site_moments_μB": {"Rh": 0.23, "O": 0.07}, "spin_polarisation_at_fermi_level_percent": -56, "list_of_orders": [{"order": "spins opposed in none of the Rh–Rh pairs at 2.49 Å and 2/3 at 5.76 Å", "energy_meV_per_magnetic_atom": -1.1}, {"order": "parallel spins (0.1 μB on Rh)", "energy_meV_per_magnetic_atom": 0}, {"order": "spins opposed in half of the Rh–Rh pairs at 2.49 Å and none at 5.76 Å", "energy_meV_per_magnetic_atom": 3.5}, {"order": "no moments", "energy_meV_per_magnetic_atom": 4.9}]}, "ground_state": {"method": "r²SCAN", "program": "dft", "energy_above_hull_meV_per_atom": 5}, "notes_on_the_results": {"notes": ["By their coarse meshes of k-points, the list's energies can be several meV off.", "The polarisation is averaged over about 0.1 eV, and is negative since it favours the minority spin.", "In a separate calculation of its elastic constants at 0 K, a strain lowered the structure's energy, so it came out mechanically unstable. These values are for it undistorted.", "The crystal lies 5 meV per atom above another structure of this formula, one from our own calculations in space group Pnma.", "The magnetic order is undecided, since the lowest states are too close to rank with confidence. One of them has opposed spins and no net moment, and the values are for another.", "This is the lowest state found from seven collinear starts. The list's distances and energies, per Rh, are from rougher runs with fewer k-points, on the structure relaxed from parallel spins. With the two compared states relaxed and with the full k-points, the best other state lies 0.2 meV per Rh higher.", "The Rh ions lie on a symmetry axis and, by a rough count from the net moment, may have their d level partly filled, and no run started from a Jahn–Teller distortion that alternates from ion to ion. So r²SCAN could have missed a gap that needs such a distortion, or an order of the orbitals or charges."]}}